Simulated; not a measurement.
{"formula": "Ba2Au12Al7", "space_group": "P-6", "property": "relaxed structure and formation energy", "method": {"name": "r²SCAN", "program": "our DFT code", "known_error": "On alloys and other crystals with few anions or none in our tests, it missed measured formation enthalpies by 0.05 eV per atom and volumes by 1.5% on average. Its competing phases and elements may have used any of our builds. Put on one zero, their energies agreed within 0.13 meV per atom in nine of ten, but about one magnetic run in fifty ended in another state."}, "notes": ["A learned potential took the relaxation's first steps, and DFT finished it. No distortion of lower symmetry was looked for, except any that an order of spins or orbitals brings, so the crystal may be unstable against one.", "The values with spin–orbit coupling rest on a further run, with no atom moved. All the others leave it out. In our tests on six compounds, our DFT code and VASP differed by 0.01 eV per atom on average in the coupling's effect on the formation energy.", "The hull is built from a list of measured and predicted phases of these elements, in the same method. Most of those were relaxed by a learned potential and then loosely by DFT, which in a few left the potential's cell as it was.", "In our tests the cohesive energies of 22 transition metals missed by 0.4 eV per atom on average, and a compound carries its elements' errors in proportion.", "The states at the Fermi level are averaged over about 0.1 eV.", "A label such as Ba1 counts that element's sites, in the structure's order.", "The formation energy is relative to bcc Ba, fcc Au and fcc Al.", "Our list of phases has no other structure of this formula, so none was compared."], "values": {"formation_energy_eV_per_atom": -0.501, "energy_above_hull_meV_per_atom": 83, "cohesive_energy_eV_per_atom": 3.85, "band_gap_eV": 0.0, "states_at_fermi_level_per_eV_per_atom": 0.31, "unenhanced_sommerfeld_coefficient_mJ_per_K2_per_mol_of_atoms": 0.73, "density_g_per_cm3": 11.55, "volume_Å3_per_atom": 19.36, "magnetic_order": "none", "formation_energy_with_spin_orbit_eV_per_atom": -0.515, "band_gap_with_spin_orbit_eV": 0.0, "states_at_fermi_level_with_spin_orbit_per_eV_per_atom": 0.31, "dimensions_of_bonding": 3, "is_polar": false, "nearest_neighbours_Å": {"Au–Al": 2.57, "Ba–Au": 3.34}, "neighbours": {"Ba1": "12 Au (3 at 3.34, 6 at 3.39 and 3 at 3.49 Å) and 6 Al at 3.63 Å", "Ba2": "9 Au (6 at 3.34 and 3 at 3.81 Å) and 9 Al (6 at 3.59 and 3 at 3.83 Å)", "Au1": "4 Al (2 at 2.68 and 2 at 2.70 Å), 3 Au (2 at 2.91 and 1 at 3.00 Å) and 3 Ba (2 at 3.34 and 1 at 3.49 Å)", "Au2": "5 Al (4 at 2.61 to 2.71 and 1 at 3.15 Å), 7 Au at 2.96 to 3.21 Å and 1 Ba at 3.34 Å", "Au3": "4 Al (1 at 2.66, 1 at 2.82 and 2 at 3.10 Å), 5 Au (1 at 2.89, 2 at 2.91 and 2 at 2.96 Å) and 3 Ba (2 at 3.39 and 1 at 3.81 Å)", "Au4": "5 Al (1 at 2.57, 2 at 2.64 and 2 at 2.83 Å) and 7 Au at 2.89 to 3.21 Å [distorted cuboctahedron]", "Al1": "9 Au (3 at 2.61 and 6 at 2.83 Å)", "Al2": "8 Au (5 at 2.64 to 2.71 and 3 at 3.10 to 3.15 Å), 3 Al (1 at 3.18 and 2 at 3.49 Å) and 2 Ba at 3.59 Å", "Al3": "7 Au at 2.57 to 2.82 Å, 2 Al at 3.49 Å and 3 Ba (2 at 3.63 and 1 at 3.83 Å) [1 more Au at 3.77 Å]"}, "lowest_mixture_of_other_formulas": [{"formula": "BaAu5Al2", "space_group": "Pnma", "share_of_atoms": 0.762, "formation_energy_eV_per_atom": -0.625, "structure_is_by_analogy": true}, {"formula": "AuAl2", "space_group": "Fm-3m", "share_of_atoms": 0.186, "formation_energy_eV_per_atom": -0.483, "structure_is_from": "the Materials Project"}, {"formula": "Au7Al4", "space_group": "P2_1/m", "share_of_atoms": 0.052, "formation_energy_eV_per_atom": -0.349, "structure_is_from": "our own calculations"}], "energy_above_that_mixture_meV_per_atom": 83}, "structure": {"cell": {"a": 10.3, "c": 4.426}, "sites": [["Ba", "1a", 0, 0, 0], ["Ba", "1d", "1/3", "2/3", 0.5], ["Au", "3j", 0.1585, 0.3888, 0], ["Au", "3j", 0.3745, 0.1765, 0], ["Au", "3k", 0.0202, 0.7613, 0.5], ["Au", "3k", 0.5626, 0.4268, 0.5], ["Al", "1e", "2/3", "1/3", 0], ["Al", "3j", 0.0197, 0.5505, 0], ["Al", "3k", 0.2854, 0.0118, 0.5]], "relaxed_in": "r²SCAN", "before_relaxation": {"source": "a calculated one from the Alexandria database", "space_group": "P-6", "cell": {"a": 10.431, "c": 4.442}, "sites": [["Ba", "1a", 0, 0, 0], ["Ba", "1d", "1/3", "2/3", 0.5], ["Au", "3j", 0.1532, 0.391, 0], ["Au", "3j", 0.377, 0.1802, 0], ["Au", "3k", 0.0236, 0.7631, 0.5], ["Au", "3k", 0.5615, 0.4278, 0.5], ["Al", "1e", "2/3", "1/3", 0], ["Al", "3j", 0.025, 0.559, 0], ["Al", "3k", 0.2847, 0.0163, 0.5]]}}, "notes_on_the_results": {"notes": ["No lower state came from starting with parallel spins."]}, "run_times": {"relaxation_and_ground_state": ["The learned potential PET-MAD, first guess at the structure, which DFT may not use (21 atoms): 10 s on 4 vCPUs (AMD EPYC).", "Our DFT code, r²SCAN single point, 2 runs (21 atoms): 40 s (128 k-points, light settings) and 48 s (45 k-points, spin-polarised) on 4 vCPUs (Intel Xeon).", "Our DFT code, r²SCAN single point, 3 runs (21 atoms): from 23 s (275 k-points) to 33 s (128 k-points, spin-polarised, light settings) on 16 vCPUs (Intel Xeon), summing to 81 s.", "Our DFT code, r²SCAN relaxation (21 atoms, 144 k-points, 5 steps): 46 s on 16 vCPUs (Intel Xeon).", "Our DFT code, r²SCAN single point with band energies (21 atoms, 144 k-points, bands at 104 k-points): 56 s on 16 vCPUs (Intel Xeon).", "Our DFT code, r²SCAN single point with density of states (21 atoms, 63 k-points, 504-point k-mesh for the density of states): 44 s on 16 vCPUs (Intel Xeon).", "Our DFT code, r²SCAN+SOC single point with density of states (21 atoms, 63 k-points, 504-point k-mesh for the density of states): 76 s on 16 vCPUs (Intel Xeon).", "Together these used 87 vCPU-minutes."]}}